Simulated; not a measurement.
{"formula": "AgCuFeO4", "space_group": "C2/m", "property": "magnetic ground state among collinear orders", "method": {"name": "r²SCAN+U (U = 3 eV on Cu and 2.5 eV on Fe)", "program": "dft", "known_error": "On oxides and halides with a U in our tests, it told rightly whether a magnet has a net moment or is an antiferromagnet in 158 of 184, missed measured ordered moments by 0.3 μB on average, and gave an order to 10 of 11 that really have none. Its competing phases and elements may have used any of our builds. Put on one zero, their energies agreed within 0.13 meV per atom in nine of ten, but about one magnetic run in fifty ended in another state."}, "notes": ["The moments are spins alone, and a site's is that within a sphere whose radius is about 0.4 of its atom's shortest bond.", "A label such as O3 counts that element's sites, in the structure's order.", "In our tests on oxides, the gap in r²SCAN with a U missed measured ones by 0.5 eV on average, and was about as often too wide as too narrow."], "caution": "Some of these results are doubtful; see the notes after them.", "structure": {"cell": {"a": 11.459, "b": 5.741, "c": 5.52, "beta": 115.61}, "sites": [["Ag", "4i", 0.4017, 0, 0.6165], ["Cu", "2a", 0, 0, 0], ["Cu", "2c", 0, 0, 0.5], ["Fe", "4e", 0.25, 0.25, 0], ["O", "4i", 0.2444, 0, 0.2155], ["O", "4i", 0.264, 0, 0.7963], ["O", "8j", 0.0395, 0.2082, 0.7851]], "relaxed_in": "r²SCAN+U (U = 3 eV on Cu and 2.5 eV on Fe)", "starting_structure": "a calculated one, made by putting other elements into a structure from the Materials Project or the Crystallography Open Database and relaxing it with the learned potential PET-OMat"}, "values": {"magnetic_order": "antiferromagnetic", "kind_of_order_is_decided_in_this_method": true, "net_moment_μB_per_formula_unit": 0.0, "site_moments_μB": {"Fe": [3.39, -3.39], "O3": [0.08, -0.08]}, "list_of_orders_from_another_structure_or_filling": [{"order": "the ground state's order (spins opposed in all of the Fe–Fe pairs at 2.88 Å, all at 5.52 Å and half at 5.87 Å)", "energy_meV_per_magnetic_atom": -110}, {"order": "spins opposed in all of the Fe–Fe pairs at 2.88 Å, none at 5.52 Å and all at 5.87 Å", "energy_meV_per_magnetic_atom": -103}, {"order": "spins opposed in all of the Fe–Fe pairs at 2.88 Å, none at 5.52 Å and none at 5.87 Å", "energy_meV_per_magnetic_atom": -97}, {"order": "spins opposed in half of the Fe–Fe pairs at 2.88 Å, all at 5.52 Å and half at 5.87 Å", "energy_meV_per_magnetic_atom": -51}, {"order": "parallel spins", "energy_meV_per_magnetic_atom": 0}]}, "ground_state": {"method": "r²SCAN+U", "program": "dft", "energy_above_hull_meV_per_atom": 115}, "notes_on_the_results": {"notes": ["By their coarse meshes of k-points, the list's energies can be several meV off.", "The runs in the list of orders had another structure, spin state or filling of the orbitals than the ground state, so their energies don't measure the coupling of its spins.", "The crystal's relaxation began in space group Imma with 14 atoms in the primitive cell, and didn't keep that symmetry.", "Spins are opposed in all of the Fe–Fe pairs at 2.87 Å.", "This is the lowest state found from 13 collinear starts. The list's distances and energies, per Fe, are from rougher runs with fewer k-points, on the structure to which parallel spins first relaxed. With the two compared states relaxed and with the full k-points, this state lies 98 meV per Fe below parallel spins. The list leaves out further states, from −46 up.", "Parallel spins gain 23 meV per Fe by a distortion that changes the crystal's symmetry, to which an opposed order led, and the comparison allows for that.", "The electrons with a U may settle in several states, and this is the lowest that a search found in this cell."]}}